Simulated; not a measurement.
{"series": "Permittivity and gap: a (001) superlattice of rutile TiO₂ and another oxide, with 2 and 1 planes of cations in turn, stress-free", "what_changes": "that oxide", "about": "These values are gathered from the members' own records, and the series may have further members that aren't given here. A pair of members is compared in the methods that have both. The methods disagree on it if two put it in opposite orders, each by more than any stated margin, and it's otherwise too close to tell if one is within that margin. Signs are counted likewise. A percentage is null where the mean size is within the margin. Agreement between methods doesn't show that they're right.", "quantities": [{"quantity": "1000 over the static permittivity normal to the layers", "methods_and_checks": ["DFT in VASP at 0 K, in small ordered cells, from structures that the learned potential PET-MAD proposed. Each functional has its own relaxations. A ferroelectric cell's permittivity is that of one frozen domain. So a dopant or strain that makes it more polar can lower it here, and yet raise it at room temperature, by bringing the Curie point nearer. No such permittivity has a check against measurements. Of the checks against measurements that bear on such cells, r²SCAN+rVV10 passed 1 and missed 2, as the members' records say. None was of a superlattice. Undoped rutile TiO₂ is much too soft here. Its permittivity in r²SCAN+rVV10 is about 270 along a and 440 along c, against a measured 90 and 167 at room temperature, and 115 and 251 at 4 K (Samara and Peercy). So it probably turns polar too readily with strain or dopants. In PBEsol even the stress-free crystal distorts, by its vibration at (½, ½, ¼), which the real one doesn't."], "members": [{"member": "GeO₂", "note": "Its own record lists a doubt.", "r²SCAN+rVV10": 18.5, "PBEsol": 18.4, "LDA": 18.2}, {"member": "HfO₂", "note": "Its own record lists a doubt.", "r²SCAN+rVV10": 11.1, "PBEsol": 10.3, "LDA": 11.1}, {"member": "SiO₂", "r²SCAN+rVV10": 19.0, "PBEsol": 19.1, "LDA": 18.9}, {"member": "SnO₂", "note": "Its own record lists a doubt.", "r²SCAN+rVV10": 21.5, "PBEsol": 21.1, "LDA": 20.8}, {"member": "ZrO₂", "note": "Its own record lists a doubt.", "r²SCAN+rVV10": 9.5, "PBEsol": 8.8, "LDA": 10.1}], "agreement": {"margin": 0.4, "all methods": {"on_each_member's_sign": {"agree": 5, "disagree": 0}, "on_each_pair's_order": {"agree": 10, "disagree": 0}}, "PBEsol against r²SCAN+rVV10": {"on_each_member's_sign": {"agree": 5, "disagree": 0}, "on_each_pair's_order": {"agree": 10, "disagree": 0}, "mean_difference": -0.38, "mean_absolute_difference_as_percent_of_the_mean_size": 2.6, "mean_absolute_difference_in_changes_between_members_as_percent_of_their_mean_size": 7.5}, "LDA against r²SCAN+rVV10": {"on_each_member's_sign": {"agree": 5, "disagree": 0}, "on_each_pair's_order": {"agree": 10, "disagree": 0}, "mean_difference": -0.1, "mean_absolute_difference_as_percent_of_the_mean_size": 2.1, "mean_absolute_difference_in_changes_between_members_as_percent_of_their_mean_size": 9.1}}}, {"quantity": "1000 over the mean static permittivity", "methods_and_checks": ["DFT in VASP at 0 K, in small ordered cells, from structures that the learned potential PET-MAD proposed. Each functional has its own relaxations. A ferroelectric cell's permittivity is that of one frozen domain. So a dopant or strain that makes it more polar can lower it here, and yet raise it at room temperature, by bringing the Curie point nearer. No such permittivity has a check against measurements. Of the checks against measurements that bear on such cells, r²SCAN+rVV10 passed 1 and missed 2, as the members' records say. None was of a superlattice. Undoped rutile TiO₂ is much too soft here. Its permittivity in r²SCAN+rVV10 is about 270 along a and 440 along c, against a measured 90 and 167 at room temperature, and 115 and 251 at 4 K (Samara and Peercy). So it probably turns polar too readily with strain or dopants. In PBEsol even the stress-free crystal distorts, by its vibration at (½, ½, ¼), which the real one doesn't."], "members": [{"member": "GeO₂", "note": "Its own record lists a doubt.", "r²SCAN+rVV10": 16.1, "PBEsol": 16.6, "LDA": 15.9}, {"member": "HfO₂", "note": "Its own record lists a doubt.", "r²SCAN+rVV10": 10.4, "PBEsol": 10.6, "LDA": 9.4}, {"member": "SiO₂", "r²SCAN+rVV10": 17.0, "PBEsol": 18.2, "LDA": 17.7}, {"member": "SnO₂", "note": "Its own record lists a doubt.", "r²SCAN+rVV10": 18.4, "PBEsol": 19.1, "LDA": 17.0}, {"member": "ZrO₂", "note": "Its own record lists a doubt.", "r²SCAN+rVV10": 6.8, "PBEsol": 7.6, "LDA": 5.7}], "agreement": {"margin": 0.4, "all methods": {"on_each_member's_sign": {"agree": 5, "disagree": 0}, "on_each_pair's_order": {"agree": 9, "disagree": 1}}, "PBEsol against r²SCAN+rVV10": {"on_each_member's_sign": {"agree": 5, "disagree": 0}, "on_each_pair's_order": {"agree": 10, "disagree": 0}, "mean_difference": 0.68, "mean_absolute_difference_as_percent_of_the_mean_size": 4.9, "mean_absolute_difference_in_changes_between_members_as_percent_of_their_mean_size": 7.7}, "LDA against r²SCAN+rVV10": {"on_each_member's_sign": {"agree": 5, "disagree": 0}, "on_each_pair's_order": {"agree": 9, "disagree": 1}, "mean_difference": -0.6, "mean_absolute_difference_as_percent_of_the_mean_size": 6.4, "mean_absolute_difference_in_changes_between_members_as_percent_of_their_mean_size": 17.1}}}, {"quantity": "the permittivity between fields of ±1 MV/cm normal to the layers", "methods_and_checks": ["DFT in VASP at 0 K, in small ordered cells, from structures that the learned potential PET-MAD proposed. Each functional has its own relaxations. Of the checks against measurements that bear on such cells, r²SCAN+rVV10 passed none and missed 1, as the members' records say. None was of a superlattice."], "members": [{"member": "GeO₂", "note": "Its own record lists a doubt.", "r²SCAN+rVV10": 54.3, "PBEsol": 54.0, "LDA": 54.7}, {"member": "HfO₂", "note": "Its own record lists a doubt.", "r²SCAN+rVV10": 90.1, "PBEsol": 96.4, "LDA": 89.3}, {"member": "SiO₂", "r²SCAN+rVV10": 52.9, "PBEsol": 52.3, "LDA": 53.1}, {"member": "SnO₂", "note": "Its own record lists a doubt.", "r²SCAN+rVV10": 46.5, "PBEsol": 47.3, "LDA": 48.1}, {"member": "ZrO₂", "note": "Its own record lists a doubt.", "r²SCAN+rVV10": 106.0, "PBEsol": 114.0, "LDA": 98.4}], "agreement": {"margin": 3.0, "all methods": {"on_each_member's_sign": {"agree": 5, "disagree": 0}, "on_each_pair's_order": {"agree": 9, "disagree": 0, "too_close_to_tell": 1}}, "PBEsol against r²SCAN+rVV10": {"on_each_member's_sign": {"agree": 5, "disagree": 0}, "on_each_pair's_order": {"agree": 9, "disagree": 0, "too_close_to_tell": 1}, "mean_difference": 2.84, "mean_absolute_difference_as_percent_of_the_mean_size": 4.6, "mean_absolute_difference_in_changes_between_members_as_percent_of_their_mean_size": 15.2}, "LDA against r²SCAN+rVV10": {"on_each_member's_sign": {"agree": 5, "disagree": 0}, "on_each_pair's_order": {"agree": 9, "disagree": 0, "too_close_to_tell": 1}, "mean_difference": -1.24, "mean_absolute_difference_as_percent_of_the_mean_size": 3.0, "mean_absolute_difference_in_changes_between_members_as_percent_of_their_mean_size": 12.5}}}, {"quantity": "the gap, in eV", "methods_and_checks": ["DFT in VASP at 0 K, in small ordered cells, from structures that the learned potential PET-MAD proposed. Each functional has its own relaxations, but for the hybrids and any G₀W₀, which are on the r²SCAN+rVV10 structures. Of the checks against measurements that bear on such cells, HSE06 passed 1 and missed none, as the members' records say. None was of a superlattice."], "members": [{"member": "GeO₂", "note": "Its own record lists a doubt.", "r²SCAN+rVV10": 1.75, "PBEsol": 1.36, "LDA": 1.24, "HSE06": 3.0, "dielectric-dependent hybrid": 2.77}, {"member": "HfO₂", "note": "Its own record lists a doubt.", "r²SCAN+rVV10": 2.57, "PBEsol": 2.25, "LDA": 2.18, "HSE06": 3.8, "dielectric-dependent hybrid": 3.6}, {"member": "SiO₂", "r²SCAN+rVV10": 1.82, "PBEsol": 1.48, "LDA": 1.36, "HSE06": 3.08, "dielectric-dependent hybrid": 2.89}, {"member": "SnO₂", "note": "Its own record lists a doubt.", "r²SCAN+rVV10": 2.09, "PBEsol": 1.63, "LDA": 1.53, "HSE06": 3.33, "dielectric-dependent hybrid": 3.13}, {"member": "ZrO₂", "note": "Its own record lists a doubt.", "r²SCAN+rVV10": 2.56, "PBEsol": 2.23, "LDA": 2.16, "HSE06": 3.78, "dielectric-dependent hybrid": 3.54}], "agreement": {"margin": 0.02, "all methods": {"on_each_member's_sign": {"agree": 5, "disagree": 0}, "on_each_pair's_order": {"agree": 9, "disagree": 0, "too_close_to_tell": 1}}, "PBEsol against r²SCAN+rVV10": {"on_each_member's_sign": {"agree": 5, "disagree": 0}, "on_each_pair's_order": {"agree": 9, "disagree": 0, "too_close_to_tell": 1}, "mean_difference": -0.368, "mean_absolute_difference_as_percent_of_the_mean_size": 17.1, "mean_absolute_difference_in_changes_between_members_as_percent_of_their_mean_size": 14.3}, "LDA against r²SCAN+rVV10": {"on_each_member's_sign": {"agree": 5, "disagree": 0}, "on_each_pair's_order": {"agree": 9, "disagree": 0, "too_close_to_tell": 1}, "mean_difference": -0.464, "mean_absolute_difference_as_percent_of_the_mean_size": 21.5, "mean_absolute_difference_in_changes_between_members_as_percent_of_their_mean_size": 18.9}, "HSE06 against r²SCAN+rVV10": {"on_each_member's_sign": {"agree": 5, "disagree": 0}, "on_each_pair's_order": {"agree": 9, "disagree": 0, "too_close_to_tell": 1}, "mean_difference": 1.24, "mean_absolute_difference_as_percent_of_the_mean_size": 57.5, "mean_absolute_difference_in_changes_between_members_as_percent_of_their_mean_size": 4.2}, "dielectric-dependent hybrid against r²SCAN+rVV10": {"on_each_member's_sign": {"agree": 5, "disagree": 0}, "on_each_pair's_order": {"agree": 9, "disagree": 0, "too_close_to_tell": 1}, "mean_difference": 1.03, "mean_absolute_difference_as_percent_of_the_mean_size": 47.6, "mean_absolute_difference_in_changes_between_members_as_percent_of_their_mean_size": 8.4}}}]}